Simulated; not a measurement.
{"series": "Reduction of Cu(II) with n × ammonia, at a net charge of +2, to Cu(I), with no proton", "what_changes": "the number of ligands, n", "about": "These values are gathered from the members' own records, and the series may have further members that aren't given here. A pair of members is compared in the methods that have both. The methods disagree on it if two put it in opposite orders, each by more than any stated margin, and it's otherwise too close to tell if one is within that margin. Signs are counted likewise. A percentage is null where the mean size is within the margin. Agreement between methods doesn't show that they're right.", "quantities": [{"quantity": "standard potential against the hydrogen electrode, in V, with 12 outer waters", "methods_and_checks": ["Single points in def2-TZVPD and SMD water, with any CCSD(T) in a local approximation (DLPNO) and near its basis limit, on B3LYP-D4's structures and vibrations of the lowest forms that a learned potential proposed, at 25 °C. Any CCSD(T) has ωB97M-V's outer waters. All methods share their arrangements, which scatter by about 6 kJ/mol a solute, so small differences between members may be chance. Against 76 potentials that were measured, or follow from measured constants, ωB97M-V's values with 12 outer waters were 0.20 V off on average (34% of their mean size), with a mean error of +0.12. The other methods' average misses were: PBE0-D3(BJ) 0.19, r²SCAN-D4 0.31, CCSD(T) 0.08 (on 12). Between like-charged cases that differ only in the ion or the ligand, the 104 changes were off by 35% of their measured mean size, and 96% of the 83 of 0.2 V or more had the right sign. Within one oxidation state, the 46 changes were off by 14% of their measured mean size, and 100% of the 35 of 0.2 V or more had the right sign. The check of ωB97M-V, whose marks were 0.3 V, 50% and 85%, was passed."], "members": [{"member": "n = 1", "note": "[Cu(NH₃)(H₂O)₄]²⁺ + e⁻ ⇌ [Cu(NH₃)(H₂O)₂]⁺ + 2 H₂O.", "ωB97M-V": 0.14, "PBE0-D3(BJ)": 0.26, "r²SCAN-D4": 0.04}, {"member": "n = 2", "note": "[Cu(NH₃)₂(H₂O)₄]²⁺ + e⁻ ⇌ [Cu(NH₃)₂]⁺ + 4 H₂O.", "ωB97M-V": 0.17, "PBE0-D3(BJ)": 0.33, "r²SCAN-D4": 0.11}, {"member": "n = 3", "note": "[Cu(NH₃)₃(H₂O)₂]²⁺ + e⁻ ⇌ [Cu(NH₃)₃(H₂O)]⁺ + H₂O.", "ωB97M-V": 0.02, "PBE0-D3(BJ)": -0.05, "r²SCAN-D4": -0.2}, {"member": "n = 4", "note": "[Cu(NH₃)₄(H₂O)]²⁺ + e⁻ ⇌ [Cu(NH₃)₄]⁺ + H₂O.", "ωB97M-V": -0.22, "PBE0-D3(BJ)": -0.16, "r²SCAN-D4": -0.3}], "agreement": {"margin": 0.05, "all methods": {"on_each_member's_sign": {"agree": 2, "disagree": 0, "too_close_to_tell": 2}, "on_each_pair's_order": {"agree": 5, "disagree": 0, "too_close_to_tell": 1}}, "PBE0-D3(BJ) against ωB97M-V": {"on_each_member's_sign": {"agree": 3, "disagree": 0, "too_close_to_tell": 1}, "on_each_pair's_order": {"agree": 5, "disagree": 0, "too_close_to_tell": 1}, "mean_difference": 0.0675, "mean_absolute_difference_as_percent_of_the_mean_size": 74.5, "mean_absolute_difference_in_changes_between_members_as_percent_of_their_mean_size": 58.1}, "r²SCAN-D4 against ωB97M-V": {"on_each_member's_sign": {"agree": 2, "disagree": 0, "too_close_to_tell": 2}, "on_each_pair's_order": {"agree": 5, "disagree": 0, "too_close_to_tell": 1}, "mean_difference": -0.115, "mean_absolute_difference_as_percent_of_the_mean_size": 83.6, "mean_absolute_difference_in_changes_between_members_as_percent_of_their_mean_size": 38.8}}}, {"quantity": "standard potential against the hydrogen electrode, in V, with no outer waters", "methods_and_checks": ["Single points in def2-TZVPD and SMD water, with any CCSD(T) in a local approximation (DLPNO) and near its basis limit, on B3LYP-D4's structures and vibrations of the lowest forms that a learned potential proposed, at 25 °C. Each species' form was chosen by ωB97M-V, allowing for outer waters, and so needn't be its lowest without them, or in another method. Against 76 potentials that were measured, or follow from measured constants, ωB97M-V's values with no outer waters were 0.47 V off on average (83% of their mean size), with a mean error of +0.43. The other methods' average misses were: PBE0-D3(BJ) 0.36, r²SCAN-D4 0.27, LC-ωPBE-D3(BJ) 0.44, CCSD(T) 0.29 (on 12). Between like-charged cases that differ only in the ion or the ligand, the 104 changes were off by 29% of their measured mean size, and 99% of the 83 of 0.2 V or more had the right sign. Within one oxidation state, the 46 changes were off by 18% of their measured mean size, and 100% of the 35 of 0.2 V or more had the right sign. The check of ωB97M-V, whose marks were 0.3 V, 50% and 85%, was missed."], "members": [{"member": "n = 1", "note": "[Cu(NH₃)(H₂O)₄]²⁺ + e⁻ ⇌ [Cu(NH₃)(H₂O)₂]⁺ + 2 H₂O.", "ωB97M-V": 0.84, "PBE0-D3(BJ)": 0.64, "r²SCAN-D4": 0.45, "LC-ωPBE-D3(BJ)": 0.86}, {"member": "n = 2", "note": "[Cu(NH₃)₂(H₂O)₄]²⁺ + e⁻ ⇌ [Cu(NH₃)₂]⁺ + 4 H₂O.", "ωB97M-V": 0.87, "PBE0-D3(BJ)": 0.71, "r²SCAN-D4": 0.47, "LC-ωPBE-D3(BJ)": 0.96}, {"member": "n = 3", "note": "[Cu(NH₃)₃(H₂O)₂]²⁺ + e⁻ ⇌ [Cu(NH₃)₃]⁺ + 2 H₂O.", "ωB97M-V": 0.54, "PBE0-D3(BJ)": 0.31, "r²SCAN-D4": 0.1, "LC-ωPBE-D3(BJ)": 0.52}, {"member": "n = 4", "note": "[Cu(NH₃)₄(H₂O)₂]²⁺ + e⁻ ⇌ [Cu(NH₃)₄]⁺ + 2 H₂O.", "ωB97M-V": 0.18, "PBE0-D3(BJ)": -0.08, "r²SCAN-D4": -0.26, "LC-ωPBE-D3(BJ)": 0.14}], "agreement": {"margin": 0.05, "all methods": {"on_each_member's_sign": {"agree": 3, "disagree": 1}, "on_each_pair's_order": {"agree": 5, "disagree": 0, "too_close_to_tell": 1}}, "PBE0-D3(BJ) against ωB97M-V": {"on_each_member's_sign": {"agree": 3, "disagree": 1}, "on_each_pair's_order": {"agree": 5, "disagree": 0, "too_close_to_tell": 1}, "mean_difference": -0.213, "mean_absolute_difference_as_percent_of_the_mean_size": 35.0, "mean_absolute_difference_in_changes_between_members_as_percent_of_their_mean_size": 13.9}, "r²SCAN-D4 against ωB97M-V": {"on_each_member's_sign": {"agree": 3, "disagree": 1}, "on_each_pair's_order": {"agree": 5, "disagree": 0, "too_close_to_tell": 1}, "mean_difference": -0.417, "mean_absolute_difference_as_percent_of_the_mean_size": 68.7, "mean_absolute_difference_in_changes_between_members_as_percent_of_their_mean_size": 8.0}, "LC-ωPBE-D3(BJ) against ωB97M-V": {"on_each_member's_sign": {"agree": 4, "disagree": 0}, "on_each_pair's_order": {"agree": 5, "disagree": 0, "too_close_to_tell": 1}, "mean_difference": 0.0125, "mean_absolute_difference_as_percent_of_the_mean_size": 7.0, "mean_absolute_difference_in_changes_between_members_as_percent_of_their_mean_size": 18.1}}}]}